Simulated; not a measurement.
{"material": "amorphous C₄₂H₂₉Si₂₉ at 2.034 g/cm³", "nominal_atomic_percent": {"C": 42.0, "H": 29.0, "Si": 29.0}, "how_its_cells_were_made": "Learned potentials (NEPs) cooled 6 melts of about 124 atoms (starting temperature 3400 to 3900 K) at 7.4 to 8.4 K/ps, at the stated density. Of several coolings of each, the amorphous one of lowest energy was annealed by the learned potential PET-MAD. The amorphous ones were 6 from the NEP fitted to PBEsol. VASP, in r²SCAN+rVV10 without spin, then relaxed each glass's atoms at 0 K. Springs hindered gas molecules from forming while it was hot. The density is an input. So fast a quench leaves far more dangling bonds than a real film has, and the composition may really crystallise or unmix.", "cell": "Number 5 of 6. One cell's values scatter about the glass's.", "atoms_in_the_cell": {"C": 53, "H": 36, "Si": 36}, "structure": {"method": "A learned potential's quench, last relaxed in r²SCAN+rVV10 by our DFT code.", "cubic_cell_side_angstrom": 11.119, "positions_angstrom": {"C": [[4.63, 10.07, 0.81], [2.89, 8.0, 2.59], [4.61, 5.46, 7.43], [6.28, 3.32, 9.03], [0.24, 0.22, 1.57], [8.51, 8.26, 6.98], [9.24, 6.03, 1.7], [5.28, 2.39, 5.98], [0.19, 4.72, 3.42], [0.72, 3.07, 0.53], [7.23, 0.27, 8.75], [9.71, 1.32, 10.43], [0.73, 2.17, 4.19], [6.75, 6.33, 9.5], [9.92, 3.93, 10.28], [1.73, 0.63, 1.59], [9.25, 2.75, 2.05], [0.06, 7.87, 2.78], [3.95, 2.2, 0.3], [4.53, 4.8, 0.04], [11.0, 0.48, 9.88], [6.17, 7.07, 1.34], [6.62, 4.56, 3.18], [10.71, 6.75, 9.95], [3.5, 2.78, 8.45], [9.48, 9.05, 0.12], [3.94, 7.42, 10.14], [8.95, 3.28, 5.07], [2.22, 5.34, 9.17], [1.21, 1.38, 9.61], [9.11, 2.71, 9.82], [3.74, 1.07, 3.81], [7.47, 5.09, 6.65], [5.57, 3.71, 2.96], [1.51, 8.94, 10.95], [10.01, 5.45, 7.38], [4.13, 10.99, 9.49], [1.63, 5.91, 0.83], [8.87, 6.33, 4.56], [8.31, 9.68, 10.96], [10.64, 2.34, 7.91], [9.12, 2.65, 8.25], [0.26, 3.65, 10.29], [2.04, 7.86, 7.9], [6.65, 1.86, 6.41], [2.33, 4.14, 6.21], [5.46, 0.92, 6.51], [6.85, 1.28, 3.63], [6.84, 1.41, 0.32], [2.68, 3.59, 2.72], [0.62, 2.74, 9.01], [8.01, 5.9, 10.24], [7.59, 4.72, 0.18]], "H": [[3.86, 7.93, 2.12], [5.38, 0.19, 5.7], [6.68, 0.2, 3.71], [3.51, 0.67, 4.8], [2.4, 8.86, 7.63], [7.41, 9.06, 10.88], [10.72, 0.01, 8.93], [10.37, 8.55, 2.49], [6.69, 8.03, 1.3], [0.61, 1.45, 5.0], [6.84, 7.32, 9.01], [5.51, 9.58, 7.53], [8.56, 8.39, 8.06], [8.2, 7.14, 4.21], [10.8, 1.29, 7.65], [4.87, 5.98, 6.5], [5.57, 9.54, 0.6], [8.56, 0.19, 2.02], [7.89, 10.85, 8.05], [9.29, 8.88, 6.53], [11.0, 10.96, 2.54], [8.87, 0.54, 5.41], [1.45, 7.5, 7.05], [4.04, 0.21, 3.2], [2.83, 7.22, 3.36], [2.81, 8.96, 3.09], [7.54, 8.63, 6.63], [0.57, 8.35, 3.62], [10.93, 2.86, 6.98], [11.09, 5.59, 7.3], [4.46, 9.93, 1.87], [2.44, 5.23, 6.18], [11.0, 9.16, 8.7], [2.54, 0.43, 7.27], [5.4, 7.14, 2.1], [2.41, 10.9, 1.64]], "Si": [[1.45, 7.69, 1.43], [9.24, 4.3, 0.91], [5.44, 6.48, 10.81], [1.98, 3.79, 8.19], [2.83, 1.0, 8.63], [0.74, 8.13, 9.35], [6.32, 5.07, 8.14], [3.47, 9.29, 10.57], [5.25, 2.19, 4.08], [7.95, 1.68, 5.1], [10.25, 6.27, 3.24], [4.56, 3.28, 9.91], [3.34, 6.6, 8.45], [10.26, 3.15, 3.69], [4.95, 0.66, 0.05], [7.31, 5.66, 1.74], [4.24, 3.65, 1.57], [7.75, 4.76, 4.75], [7.33, 2.02, 8.09], [8.78, 6.49, 6.44], [5.48, 10.94, 8.16], [2.07, 1.82, 0.18], [8.06, 0.33, 10.44], [9.0, 3.97, 6.89], [3.07, 5.83, 10.8], [9.37, 7.11, 0.12], [0.81, 5.46, 10.31], [7.3, 3.08, 10.53], [7.77, 1.47, 2.02], [1.26, 4.39, 1.84], [4.1, 3.63, 6.88], [9.56, 5.48, 9.23], [0.04, 10.17, 0.09], [2.19, 1.78, 3.04], [1.61, 3.84, 4.45], [10.46, 1.79, 0.99]]}}, "density": {"method": "It's an input.", "g_per_cm3": 2.03}, "pressure": {"method": "The static pressure at that density, in r²SCAN+rVV10 by our DFT code.", "known_error": "It was within 1.5 GPa of VASP's in 19 films. It depends on the quench, and isn't a prediction of a deposited film's stress.", "gpa": -3.3}, "thermal_conductivity": {"method": "Calculated by the harmonic theory of Allen and Feldman, in r²SCAN+rVV10 without spin, by our plane-wave PAW DFT code. That relaxed the cell's atoms again at its volume, to 0.003 eV/Å, and found its force constants by perturbation theory, at 500 eV and the k-point (¼, ¼, ¼). They were interpolated to 4×4×4 wavevectors, with the long-ranged forces of the Born charges. A mode's diffusivity sums its couplings to the others by the heat flux, and we gave that sum's delta function a Gaussian's standard deviation of 1.8 meV, which is four spacings of the lower half of the modes. The modes have Bose–Einstein statistics, and the structure is frozen at every temperature. Anharmonicity, the long free paths of sound waves, any electrons' heat and a film's interfaces are left out.", "known_error": "It failed its check, and can read far too low. For 17 films of silicon nitride, silicon and carbon at room temperature, it gave a median 0.7 of the measured value, and 0.4 to 1.0 for eight in ten. It told them apart no better than one constant does. Hydrogenated silicon came out at a third of the measured value, and a bulk diamond-like carbon at under a tenth. Three carbon films read 0.8 to 1.5 at room temperature, and 0.4 to 0.9 at 100 K.", "cautions": ["Some of these results are doubtful; see the notes after them."], "at_300_k_w_per_m_k": 0.807, "along_x_y_and_z_at_300_k_w_per_m_k": [1.02, 0.601, 0.805], "by_temperature_w_per_m_k": {"100 K": 0.335, "150 K": 0.512, "200 K": 0.642, "250 K": 0.737, "300 K": 0.807, "400 K": 0.898, "500 K": 0.95, "600 K": 0.982}, "notes_on_the_results": {"cautions": ["In this cell, halving or doubling the Gaussian changes the value at 100 K by 21%."]}}, "dielectric_response": {"method": "Perturbation theory in r²SCAN+rVV10 by our DFT code, on a shifted 2×2×2 mesh, with the ions' part from the harmonic modes at Γ. One soft mode can dominate that part in a cell.", "known_error": "These weren't checked against measurements, and defect levels in a quenched cell's gap can inflate them. In 16 cells the electronic constant was a median 7% above that of a method in VASP, and the static one 11%.", "electronic_dielectric_constant": 4.71, "static_dielectric_constant": 6.4, "mean_born_charges_e": {"C": -1.52, "H": -0.08, "Si": 2.31}}, "run_times": ["r²SCAN+rVV10 relaxation, perturbation theory with a field and Allen–Feldman sums in our DFT code (125 atoms): 766 s on 16 vCPUs (AMD EPYC)."]}